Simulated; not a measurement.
{"formula": "Sr3Ca2Pt2", "space_group": "C2/m", "property": "plasma frequency and Fermi velocity", "method": {"name": "r²SCAN", "program": "The DFT code and BoltzTraP2 26.3.1", "known_error": "In our tests on 28 metals, its plasma frequencies missed the measured ones by 13% in the median and were mostly too high, most of all in the magnets Fe and FeSn, at 1.7 and 2.6 times the measured."}, "notes": ["BoltzTraP2 interpolated the bands from 636 irreducible k-points. The sums over the Fermi surface are at 300 K, without spin–orbit coupling. The plasma frequency is Drude's, unscreened. All electrons are taken to have one mean free path λ, which isn't calculated. Correlations that make electrons heavier are left out."], "values": {"plasma_frequency_eV": 2.05, "rms_fermi_velocity_1e5_m_per_s": 4.12, "resistivity_times_mean_free_path_1e-16_ohm_m2": 52.2, "lowest_plasma_frequency_eV": 1.68, "highest_plasma_frequency_eV": 2.37, "resistivity_times_mean_free_path_along_best_axis_1e-16_ohm_m2": 44.4, "resistivity_times_mean_free_path_along_worst_axis_1e-16_ohm_m2": 71.7}, "structure": {"cell": {"a": 13.679, "b": 4.186, "c": 8.679, "beta": 110.23}, "sites": [["Sr", "2a", 0, 0, 0], ["Sr", "4i", 0.1287, 0, 0.4358], ["Ca", "4i", 0.3163, 0, 0.1654], ["Pt", "4i", 0.3183, 0, 0.7964]], "relaxed_in": "r²SCAN", "starting_structure": "a calculated one from the Alexandria database"}, "ground_state": {"method": "r²SCAN", "program": "dft", "energy_above_hull_meV_per_atom": 32, "magnetic_order": "none"}, "notes_on_the_results": {"notes": ["The plasma frequency is 2.37 eV at 8° from the normal to the bc plane, 2.04 along b and 1.68 at 8° from c, with a root mean square of 2.05. On their own k-mesh, these sums have 0.32 states per eV and atom at the Fermi level.", "The resistivity times λ is 44.4 × 10⁻¹⁶ Ω m² at 7° from the normal to the bc plane, 47.7 along b and 71.7 at 7° from c, with a harmonic mean of 52.2."]}, "run_times": {"this_property": ["r²SCAN single point with band energies, 5 runs (7 atoms, 225 k-points): from 7 s (bands at 262 k-points) to 22 s (bands at 636 k-points) on 16 vCPUs, summing to 67 s.", "BoltzTraP2, band interpolation and Boltzmann transport, 3 runs (7 atoms): from 3 s (4 bands, 109 irreducible k-points) to 4 s (5 bands, 636 irreducible k-points) on 4 vCPUs (AMD EPYC), summing to 11 s.", "Together these used 19 vCPU-minutes."]}}